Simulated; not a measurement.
{"formula": "MgTiCoPt", "space_group": "F-43m", "property": "magnetocrystalline anisotropy and orbital moments", "method": {"name": "r²SCAN with spin–orbit coupling, in the projected form, by second variation, summed by tetrahedra", "program": "dft", "known_error": "On 20 ferromagnetic metals in our tests, given their measured structures and orders, it had the measured easy direction for 16 and the anisotropy constant within a factor of two for 10, but another order can reverse its sign. r²SCAN has no unique form for spins that can tilt. On 60 random magnets with small cells, in the DFT code but with smearing, older PAW data and coarser k-meshes, the spin–orbit part in its multicollinear form, which we trust less, differed from the projected form's by a median of 21%, and had the other sign for 6. In the projected form, second variation came within 10% of self-consistent runs for 56 of the 58 of those that had both."}, "notes": ["With so heavy an element, second variation can be a third off a self-consistent result.", "The anisotropy is for 0 K, and includes the dipolar energy. We haven't tested the orbital moments against measurements.", "The remaining notes are on the crystal's structure and ground state.", "r²SCAN puts the magnetic metals Cr, Fe and Co too low in energy beside many of their compounds, so one that has been made can seem unstable, most of all where that element is among its competing phases.", "r²SCAN can give a metal moments that are too large, or that the real one lacks, and can choose the wrong order."], "values": {"anisotropy_constant_MJ_per_m3": -1.32, "anisotropy_energy_meV_per_magnetic_atom": -0.48, "easy_plane_at_right_angles_to": "c", "direction_is_clear_of_the_k_point_error": true, "orbital_moments_μB": {"spins along c": {"Co": 0.038, "Pt": 0.027}, "spins along a": {"Co": 0.042, "Pt": 0.008}}}, "structure": {"cell": {"a": 6.153}, "sites": [["Mg", "4a", 0, 0, 0], ["Ti", "4b", 0.5, 0.5, 0.5], ["Co", "4c", 0.25, 0.25, 0.25], ["Pt", "4d", 0.75, 0.75, 0.75]], "relaxed_in": "r²SCAN", "starting_structure": "a calculated one from the Alexandria database"}, "ground_state": {"method": "r²SCAN", "program": "dft", "energy_above_hull_meV_per_atom": 37, "magnetic_order": "antiferromagnetic"}, "notes_on_the_results": {"notes": ["In the calculated order, spins are opposed in 2/3 of the Co–Co pairs at 4.35 Å and in none at 6.15 Å. The real crystal's pattern can be another.", "Spin–orbit coupling is added to the collinear state by second variation. In r²SCAN the spin moments within atomic spheres are Co ±1.58, Pt ±0.06 μB.", "The spins lie in the plane at right angles to c. Along c they cost 0.48 meV per magnetic atom more, so K = −1.32 MJ/m³, to within about 0.14 from the k-points and how they are summed. The order has less symmetry than the crystal, and this is for the domain whose spins are reversed by the shortest step along [011] and kept by that along [110].", "In meV per magnetic atom, the energy along a less that along c is made of −0.48 from spin–orbit coupling in second variation with smearing, +0.00 from removing the smearing and −0.01 from the dipolar fields between the atoms (without a sample's shape). Half the change in each element's spin–orbit energy is Mg +0.00, Ti −0.07, Co −0.05, Pt −0.23. That splits what two elements cause together equally between them, and would add up to the first part if second order were exact.", "Orbital moments are means over a site's atoms, projected on orthogonalised (Löwdin) atomic orbitals, in second variation, and positive where parallel to the atom's spin.", "The dipolar part is summed over the spin density of the run without spin–orbit coupling. It leaves out each atom's field on itself, taking an atom to be all the points that lie nearest to it.", "In its projected form, r²SCAN sees the spin density only along the direction that is being tested, so a tilt of the spins away from that direction has no exchange field.", "The finest k-mesh has 11,664 points. The directions' energies are summed on it by tetrahedra, which have no smearing but converge more slowly with the k-mesh. The density, the spin and orbital moments and the elements' shares have a Gaussian smearing of 0.1 eV. The PAW data and the cutoff, of 627 eV, are the defaults of the DFT code."]}, "run_times": {"this_property": ["r²SCAN single point (8 atoms, 432 k-points, spin-polarised): 38 s on 4 vCPUs (Intel Xeon).", "NumPy and SciPy, dipolar sum over the spin density: 4 s on 4 vCPUs (Intel Xeon).", "r²SCAN single point with force-theorem magnetic anisotropy, continued from the converged state, 2 runs (8 atoms, 432 k-points, spin-polarised): 4.9 min (3,456-point k-mesh for the non-self-consistent bands) and 16 min (11,664-point k-mesh for the non-self-consistent bands) on 4 vCPUs (Intel Xeon).", "Together these used 86 vCPU-minutes."]}}